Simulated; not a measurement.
{"formula": "ScInSnF6", "space_group": "P3m1", "property": "band gap", "method": {"name": "HSE06, without phonons or spin–orbit coupling, but for the values that name the coupling", "program": "dft", "known_error": "In our tests on ten ionic halides to which it gave 4 to 6 eV, HSE06 was 1.1 to 2.6 eV narrower than the measured band gap."}, "notes": ["The change that spin–orbit coupling makes to the gap is from HSE06 made self-consistent with it."], "values": {"band_gap_eV": 4.06, "gap_type": "indirect", "valence_top_at": "H", "conduction_bottom_at": "K", "least_direct_gap_eV": 4.24, "least_direct_gap_at": "K", "band_gap_with_spin_orbit_eV": 3.96, "least_direct_gap_with_spin_orbit_eV": 4.15}, "structure": {"cell": {"a": 5.982, "c": 4.807}, "sites": [["Sc", "1a", 0, 0, 0], ["In", "1b", "1/3", "2/3", 0.4443], ["Sn", "1c", "2/3", "1/3", 0.9313], ["F", "3d", 0.1602, 0.8398, 0.7777], ["F", "3d", 0.8257, 0.1743, 0.2154]], "relaxed_in": "r²SCAN+rVV10", "starting_structure": "a calculated one from the Alexandria database"}, "ground_state": {"method": "r²SCAN+rVV10", "program": "dft", "energy_above_hull_meV_per_atom": 104, "band_gap_eV": 3.44, "band_gap_with_spin_orbit_eV": 3.34, "magnetic_order": "none"}, "notes_on_the_results": {"notes": ["The remaining notes are on the crystal's structure and ground state.", "The crystal's relaxation began in space group P3 with 9 atoms in the primitive cell, and ended within 0.03 Å of the higher symmetry of space group P3m1."]}, "run_times": {"this_property": ["HSE06 single point with band energies (9 atoms, 4×4×4 k-mesh, bands at 3 k-points): 26 s on 16 vCPUs (AMD EPYC).", "HSE06 single point (9 atoms, 36 k-points): 10 s on 16 vCPUs (AMD EPYC).", "HSE06+SOC single point (9 atoms, 36 k-points): 49 s on 16 vCPUs (AMD EPYC).", "Together these used 23 vCPU-minutes."]}}